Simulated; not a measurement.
{"formula": "C17H13CuN3O6", "space_group": "C2", "property": "orbital make-up of the electronic states", "method": {"name": "r²SCAN+rVV10, with Löwdin's projections of the states", "program": "our DFT code", "known_error": "In our tests on 61 crystals, our DFT code and VASP agreed within 0.05 eV on a centre and 1 point on a share nine times in ten, but another choice of orbitals often changes a share by 10 to 60% of itself, and typically moves a centre by 0.1 eV, or by 0.3 for an early metal's d and 0.7 for a metal's p."}, "notes": ["Our DFT code projects the states on free atoms' orbitals, made orthogonal by Löwdin's method, and our own script averages over energy, so counts and shares are approximate.", "A shell's centre is the mean energy of the middle 80% of its filled states, over all its element's atoms, and its marks are the means around their 10% and 90% points. Its count includes its share of the bonds, so a formally empty shell has one too.", "Energies are from the valence-band top, and states are counted down to −12 eV. A shell may have gaps between its marks, so its centre is a mean and needn't be a level. Weight in a distant band can pull a mark far out, and the centre too.", "The shares of the highest filled and the lowest empty state are means over any states that are degenerate with them. Those within 0.3 eV can differ, since a flatter band nearby can outweigh that state.", "The rest of the states lies in shells that aren't named, such as most elements' outer s, or in no orbital, as between the atoms. Most metals' empty p shells aren't projected on, so their neighbours' counts and shares take in part of that weight.", "The remaining notes are on the crystal's structure and ground state.", "r²SCAN binds monovalent Cu in oxides too weakly against divalent Cu and the metal, by about 0.1 eV for each Cu atom in our test against measurement. So it makes Cu₂O unstable against CuO and Cu, though the real one is stable.", "Without a U, the gap in r²SCAN+rVV10 of a compound with moments on an open d shell can be several times too narrow.", "r²SCAN+rVV10 can choose the wrong magnetic order, or give one to a crystal that really has none."], "caution": "Some of these results are doubtful; see the notes after them.", "structure": {"cell": {"a": 9.994, "b": 11.02, "c": 13.991, "beta": 102.05}, "sites": [["N", "2a", 0, 0, 0], ["N", "2a", 0, 0.361, 0], ["N", "2b", 0, 0.2621, 0.5], ["N", "2b", 0, 0.6239, 0.5], ["N", "4c", 0.0776, 0.0389, 0.8192], ["H", "4c", 0.0451, 0.3694, 0.8626], ["H", "4c", 0.0509, 0.5938, 0.8576], ["H", "4c", 0.1222, 0.3933, 0.3227], ["H", "4c", 0.0217, 0.5008, 0.3215], ["H", "4c", 0.1238, 0.7514, 0.7567], ["H", "4c", 0.1223, 0.7766, 0.3269], ["H", "4c", 0.134, 0.2521, 0.6334], ["H", "4c", 0.1511, 0.0286, 0.6343], ["H", "4c", 0.2008, 0.9925, 0.0737], ["H", "4c", 0.2107, 0.6331, 0.5387], ["H", "4c", 0.2085, 0.7652, 0.0796], ["H", "4c", 0.2191, 0.8574, 0.5449], ["H", "4c", 0.2471, 0.927, 0.8483], ["Cu", "2a", 0, 0.1798, 0], ["Cu", "2b", 0, 0.4438, 0.5], ["C", "2a", 0, 0.6134, 0], ["C", "2a", 0, 0.7479, 0], ["C", "2b", 0, 0.0089, 0.5], ["C", "2b", 0, 0.8758, 0.5], ["C", "4c", 0.0254, 0.4229, 0.9233], ["C", "4c", 0.027, 0.5486, 0.9207], ["C", "4c", 0.07, 0.8358, 0.7609], ["C", "4c", 0.0565, 0.0537, 0.2235], ["C", "4c", 0.0661, 0.8503, 0.2856], ["C", "4c", 0.0761, 0.1993, 0.574], ["C", "4c", 0.0825, 0.0741, 0.5752], ["C", "4c", 0.1127, 0.9381, 0.0415], ["C", "4c", 0.1178, 0.686, 0.5229], ["C", "4c", 0.1165, 0.8125, 0.044], ["C", "4c", 0.1219, 0.8112, 0.5261], ["C", "4c", 0.1407, 0.931, 0.8117], ["C", "4c", 0.1173, 0.1755, 0.208], ["C", "4c", 0.1296, 0.961, 0.2781], ["C", "4c", 0.2214, 0.4806, 0.6771], ["O", "4c", 0.1105, 0.4691, 0.356], ["O", "4c", 0.1433, 0.1274, 0.8701], ["O", "4c", 0.1386, 0.1984, 0.1231], ["O", "4c", 0.1494, 0.5339, 0.7265], ["O", "4c", 0.1452, 0.2429, 0.2799], ["O", "4c", 0.1831, 0.4379, 0.5912]], "relaxed_in": "r²SCAN+rVV10", "starting_structure": "a measured one from the Crystallography Open Database"}, "values": {"filled_shells": {"N 2p": {"electrons_per_atom": 3.1, "centre_eV": -5.62, "lower_mark_eV": -9.9, "upper_mark_eV": -2.0}, "H 1s": {"electrons_per_atom": 0.6, "centre_eV": -6.37, "lower_mark_eV": -10.2, "upper_mark_eV": -3.8}, "Cu 3d": {"electrons_per_atom": 9.3, "centre_eV": -2.07, "lower_mark_eV": -4.2, "upper_mark_eV": -0.6}, "C 2p": {"electrons_per_atom": 2.6, "centre_eV": -5.38, "lower_mark_eV": -9.7, "upper_mark_eV": -1.7}, "O 2p": {"electrons_per_atom": 4.7, "centre_eV": -3.5, "lower_mark_eV": -7.6, "upper_mark_eV": -0.9}}, "shares_within_0.3_eV_of_the_valence_band_top_percent": {"O 2p": 37, "Cu 3d": 34, "C 2p": 13, "N 2p": 10, "H 1s": 1, "the rest": 5}, "shares_within_0.3_eV_of_the_conduction_band_bottom_percent": {"Cu 3d": 60, "O 2p": 15, "N 2p": 12, "C 2p": 4, "H 1s": 1, "the rest": 8}, "shares_of_the_highest_filled_state_percent": {"Cu 3d": 57, "O 2p": 33, "C 2p": 4, "N 2p": 2, "the rest": 4}, "shares_of_the_lowest_empty_state_percent": {"Cu 3d": 59, "O 2p": 17, "N 2p": 11, "C 2p": 4, "H 1s": 1, "the rest": 8}, "other_spins_edge_below_the_valence_band_top_eV": 0.08, "other_spins_edge_above_the_conduction_band_bottom_eV": 0.93, "top_and_bottom_have_opposite_spins": false}, "ground_state": {"method": "r²SCAN+rVV10", "program": "our DFT code", "energy_above_hull_meV_per_atom": 274, "magnetic_order": "ferromagnetic", "kind_of_order_is_decided_in_this_method": false}, "notes_on_the_results": {"notes": ["What a shell has below the lowest energy that is counted, as in the 2s bands of N, O and F, is left out, so its count can be short. That limit may run through a band here, so the marks and centres of H 1s may depend on it.", "The remaining notes are on the crystal's structure and ground state.", "Its volume ends 6% smaller than in the measured structure from which it began. The calculation leaves out thermal and zero-point expansion.", "The magnetic order is undecided, since the lowest states are too close to rank with confidence. The spins lie 7.4 Å or more apart and hardly couple, so they would be paramagnetic at all but the lowest temperatures."]}, "run_times": {"this_property": ["Our DFT code, r²SCAN+rVV10 single point with density of states (80 atoms, 48 k-points, 256-point k-mesh for the density of states, spin-polarised): 15 min on 16 vCPUs (AMD EPYC)."]}}